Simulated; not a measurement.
{"formula": "C14H6CuN7", "space_group": "C222_1", "property": "effective masses", "method": {"name": "r²SCAN+rVV10 without spin–orbit coupling or phonons, as the bare bands' conductivity masses, averaged over each edge's carriers at 300 K", "program": "The DFT code and BoltzTraP2 26.3.1", "known_error": "We have no test on bands as narrow as its holes', whose masses depend strongly on the functional, and whose real carriers often hop as small polarons, while in our tests the electrons' masses of 12 semiconductors were 8% off HSE06's."}, "notes": ["A carrier's mass is the harmonic mean over directions.", "The distance to the next band is the least at one k-point, among the states within 0.1 eV of the edge.", "A density-of-states mass gives the effective density of states at 300 K, and can lie under the conductivity mass where a band isn't parabolic.", "Values are capped at 50 mₑ. A heavier mass is only rough, and the interpolation's noise can make it far too light.", "Coordinates of k are in the reciprocal axes of the conventional cell.", "The remaining notes are on the crystal's structure and ground state.", "The gap in r²SCAN+rVV10 is typically 20 to 30% too narrow, by our tests."], "caution": "Some of these results are doubtful; see the notes after them.", "values": {"electron_mass_mₑ": 2.8, "electron_masses_by_direction_mₑ": {"along a": 1.6, "along c": 2.3, "along b": "over 50"}, "electron_density_of_states_mass_mₑ": 3.9, "effective_density_of_conduction_states_at_300_K_per_cm3": 1.9e+20, "conduction_bottom_at": "zone-boundary point k = (0.5, 0.5, 0)", "distance_to_the_next_conduction_band_eV": 0.0, "hole_mass_mₑ": 31, "hole_masses_by_direction_mₑ": {"along c": 16, "along a": 33, "along b": "over 50"}, "hole_density_of_states_mass_mₑ": 18, "effective_density_of_valence_states_at_300_K_per_cm3": 1.8e+21, "valence_top_at": "Γ", "distance_to_the_next_valence_band_eV": 0.0}, "structure": {"cell": {"a": 4.765, "b": 19.667, "c": 15.524}, "sites": [["Cu", "4a", 0.1996, 0, 0], ["C", "4b", 0, 0.014, 0.25], ["C", "4b", 0, 0.9427, 0.25], ["C", "8c", 0.1061, 0.1252, 0.2816], ["C", "8c", 0.1194, 0.4641, 0.8582], ["C", "8c", 0.1165, 0.3305, 0.0811], ["C", "8c", 0.1883, 0.1192, 0.5504], ["C", "8c", 0.1725, 0.0565, 0.3007], ["C", "8c", 0.2334, 0.1807, 0.3228], ["N", "4b", 0, 0.8838, 0.25], ["N", "8c", 0.0335, 0.0782, 0.5268], ["N", "8c", 0.0588, 0.4795, 0.5949], ["N", "8c", 0.1545, 0.2761, 0.8603], ["H", "8c", -0.0516, 0.3551, 0.1174], ["H", "8c", 0.0257, 0.3032, 0.0266], ["H", "8c", 0.2721, 0.205, 0.6228]], "relaxed_in": "r²SCAN+rVV10", "starting_structure": "a measured one from the Crystallography Open Database"}, "ground_state": {"method": "r²SCAN+rVV10", "program": "dft", "energy_above_hull_meV_per_atom": 352, "magnetic_order": "none"}, "notes_on_the_results": {"notes": ["Electrons, whose edge lies at the zone-boundary point k = (0.5, 0.5, 0): 1.59 mₑ along a, 2.28 along c and over 290 along b, with a harmonic mean of 2.80. Their density-of-states mass, with all bands and valleys, is 3.88 mₑ. At the edge's own wavevector, the next band lies 0.15 eV higher. Among the states within 0.1 eV of the edge, that vertical distance falls to zero.", "Holes, whose edge lies at Γ: 15.9 mₑ along c, 33.2 along a and 280 along b, with a harmonic mean of 31.1. Their density-of-states mass, with all bands and valleys, is 17.5 mₑ. At the edge's own wavevector, the next band lies 0.10 eV lower. Among the states within 0.1 eV of the edge, that vertical distance falls to zero.", "With spin–orbit coupling the valence top is at a point near k = (0.28, 0.89, 0), so the holes' masses may differ from these.", "The remaining notes are on the crystal's structure and ground state.", "Its volume ends 7% smaller than in the measured structure from which it began. The calculation leaves out thermal and zero-point expansion."]}, "run_times": {"this_property": ["r²SCAN+rVV10 single point with band energies, 6 runs (56 atoms, 20 k-points): from 11 s (bands at 2 k-points) to 3.0 min (bands at 320 k-points) on 16 vCPUs (AMD EPYC), summing to 7.7 min.", "BoltzTraP2, band interpolation and Boltzmann transport (56 atoms, 9 bands, 213 irreducible k-points): 5 s on 4 vCPUs (Intel Xeon).", "Together these used 2.0 vCPU-hours."]}}